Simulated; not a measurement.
{"formula": "CaZnSi2O6", "space_group": "C2/c", "property": "band gap under pressure", "method": {"name": "r²SCAN, from cells of slightly less and more volume with the shape and atoms relaxed, at 0 K", "program": "dft", "known_error": "In our tests of r²SCAN on nine mostly stiff crystals without moments, the gap's dE/d ln V was on average 1.0 eV from the measured one and its dE/dP 7 meV per GPa, though a soft crystal's error per GPa can be many times that."}, "notes": ["The remaining notes are on the crystal's structure and ground state.", "The gap in r²SCAN is typically 20 to 30% too narrow, by our tests."], "structure": {"cell": {"a": 9.815, "b": 8.949, "c": 5.257, "beta": 105.94}, "sites": [["Ca", "4e", 0, 0.201, 0.25], ["Zn", "4e", 0, 0.5943, 0.25], ["Si", "8f", 0.2135, 0.0927, 0.7698], ["O", "8f", 0.1164, 0.4111, 0.1441], ["O", "8f", 0.1396, 0.2492, 0.6777], ["O", "8f", 0.1499, 0.0185, 0.0048]], "relaxed_in": "r²SCAN", "starting_structure": "a measured one from the Crystallography Open Database"}, "values": {"gap_slope_with_pressure_meV_per_GPa": 34.2, "gap_slope_with_log_volume_eV": -3.85, "least_direct_gap_slope_with_log_volume_eV": -4.18, "hydrostatic_bulk_modulus_GPa": 112}, "measured": ["The measured bulk modulus is 109.6 GPa, by high-pressure x-ray diffraction, on a single crystal (Nestola et al., American Mineralogist, 2010).", "Crystals usually soften as they warm, so a modulus that is measured at room temperature tends to lie below the true one at 0 K.", "Measured: bulk modulus 109.6 GPa (single crystal, high-pressure single-crystal X-ray diffraction)."], "ground_state": {"method": "r²SCAN", "program": "dft", "energy_above_hull_meV_per_atom": 10, "band_gap_eV": 4.98, "magnetic_order": "none"}, "notes_on_the_results": {"notes": ["With 2% less and more volume (steps of 0.02 in ln V), and the shape and atoms relaxed, the pressure changes by +2.40 and −2.10 GPa, which is a bulk modulus of 112 GPa. Each 1% of volume changes a by 0.34%, b by 0.44% and c by 0.34%, and the angles too.", "The r²SCAN gap changes by +75 meV when squeezed and by −79 meV when stretched, so dE/d ln V is −3.85 eV and dE/dP is 34.2 meV per GPa.", "The least direct gap changes by +85 meV when squeezed and by −82 meV when stretched, so its dE/d ln V is −4.18 eV and its dE/dP is 37.2 meV per GPa."]}, "run_times": {"this_property": ["r²SCAN relaxation in a fixed cell, 7 runs (20 atoms, 168 k-points): from 19 s (4 steps) to 32 s (8 steps) on 16 vCPUs (AMD EPYC), summing to 3.0 min.", "r²SCAN single point with band energies, 3 runs (20 atoms, bands at 60 k-points): from 5 s (45 k-points) to 6 s (48 k-points) on 16 vCPUs (AMD EPYC), summing to 16 s.", "Together these used 53 vCPU-minutes."]}}